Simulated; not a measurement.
{"film": "organosilicate glass (SiCOH) with CH₂ as a quarter of its bridges", "guest": "Sn", "charge": "0", "method": "Plane-wave PAW DFT in our DFT code, at Γ, in fixed periodic cells with one added atom of the guest. Many starts were proposed by a learned potential, and r²SCAN found every structure here, with a cutoff of 330 eV, coarse grids and a held total spin. Energies are single points at those structures, with a free spin and the program's search for lower electronic states, in r²SCAN, r²SCAN+rVV10 and PBEsol at 570 eV, and in HSE06 and DD-PBE0 at 510 eV. (The cutoffs are smooth, and the program's warnings quote their upper ends, 10% higher.) Another method may prefer another site, spin or path than r²SCAN's. DD-PBE0 is PBE0 with 1/ε∞ of exact exchange, here 0.44. A full shell with a wide gap was tested for a magnetic state only in r²SCAN. There is no spin–orbit coupling, and no thermal or zero-point term. A cell's highest filled and lowest empty Kohn–Sham levels are given where they lie at the guest, shifted for its images, which can put them outside the gap.", "cells": "The film is modelled by 5 periodic cells, with no surface, which were chosen from 12 for a low energy and a wide gap. Each was built from chosen groups, with no dangling bond, by Wooten, Winer and Weaire's bond switching on our own rough springs, at a chosen 1.75 g/cm³, so its chemistry is assumed, and a deposited film has more defects. The learned potential PET-MAD-S 1.6 then relaxed each, with or without a brief anneal, and kept whichever of 50 or more local disturbances lowered it, and r²SCAN+rVV10 relaxed it to zero stress. This record uses 3 of them.", "check_against_measurements": "This film and charge haven't been checked. In the method's main check, which it missed, singly charged ions' barriers in SiO₂ and As₂Se₃ were about a quarter too low. Six looser comparisons were from 56% too low to 31% too high, and four disputed or doubtful measurements were missed by factors of 2 to 9.", "known_errors": "Cells' barriers scatter by a median 21% of their mean. A missed chain leaves a barrier too high, and a missed site too low. Searched twice as hard from another seed, 11 barriers under 2.8 eV moved by a mean of 7% (37% at worst). Higher ones are usually too high: 11 moved by a mean of 12% (39% at worst), mostly downwards. The RPA, at r²SCAN's structures, differed from 113 full shells' barriers by a mean of 4%, and VASP's r²SCAN from 14 barriers by 1%. In cells four times as large, 9 barriers at charge +1 moved by a mean of 1.4%, and 3 other saddles weren't found again. Real films have rarer and deeper traps, and other defects, than a few small cells do.", "film_alone": {"atoms_in_a_cell": {"Si": 32, "C": 16, "O": 48, "H": 32}, "density_g_per_cm3": 1.85, "r²SCAN_permittivity_at_Γ_as_a_median_of_three_cells": {"static": 3.51, "optical": 2.25}, "gap_at_Γ_eV": {"r²SCAN": 5.6, "r²SCAN+rVV10": 5.43, "PBEsol": 5.04, "HSE06": 6.34, "DD-PBE0": 8.67}}, "definitions": "A cell's barrier is the highest top on the lowest chain of hops found that takes the guest from its lowest site to a site at least 10 Å away, and counts from the lowest site. The search, in r²SCAN, pulled the guest from the low sites in many directions, ran elastic bands between some of them, converged the saddles that mattered, and relaxed to both sides of each. The other methods were run only at the first site and r²SCAN's one or two highest tops, so they can miss their own highest. It's that atom's own barrier, with no field and no other defect. The charge is the whole cell's, and the barrier has no correction for its images. The film's strain energy is that of its atoms as they stand, with the guest taken away, over the untouched film. Its lasting change compares the last site with the first, each emptied and relaxed. Two of the film's atoms count as bonded up to 0.33 Å over their covalent radii's sum, unless both are Si, Ge, B or P and they share two or more N, O or C neighbours. A bond is listed as broken or made only if their distance also changes by over 0.5 Å, and a metal's contacts with metals, Si or Ge aren't listed.", "this_charge's_mean_energy_over_the_stablest_at_mid-gap_eV": {"r²SCAN": 0.0, "HSE06": 0.0}, "mean_barrier_eV": {"r²SCAN": 2.36, "r²SCAN+rVV10": 2.32, "PBEsol": 2.12, "HSE06": 2.4, "DD-PBE0": 2.48}, "methods_spread_percent_of_r²SCAN's": 15, "methods_agree_on_the_cells'_order": true, "rates": {"about": "log₁₀ of the rate a second of such a move, from each method's mean barrier, with an assumed prefactor of 10¹³ a second, no field, and the film and the charge unchanged. An error of 0.2 eV is 1.5 powers of ten at 400 °C.", "100 °C": {"r²SCAN": -18.9, "r²SCAN+rVV10": -18.3, "PBEsol": -15.6, "HSE06": -19.4, "DD-PBE0": -20.5, "r²SCAN's_slowest_and_fastest_cells": [-22.5, -16.2]}, "400 °C": {"r²SCAN": -4.7, "r²SCAN+rVV10": -4.4, "PBEsol": -2.9, "HSE06": -5.0, "DD-PBE0": -5.6, "r²SCAN's_slowest_and_fastest_cells": [-6.7, -3.2]}}, "by_cell": {"cell 1": {"search": "6 paths that a learned potential proposed, 220 pulls (14 of them drawing together atoms of the film that had lost a bond) and 10 bands met 122 sites and 35 converged saddles, in 10,742 force calls, of which the last 4,243 gained little or nothing.", "barrier_eV": {"r²SCAN": 2.63, "r²SCAN+rVV10": 2.6, "PBEsol": 2.31, "HSE06": 2.63, "DD-PBE0": 2.68}, "r²SCAN": {"lowest_site": {"film's_bonds_changed": {"broken": {"C–H": 1}}, "neighbours_Å": "H 1.78, C 2.29, O 2.61", "guest's_Bader_charge_e": 1.0, "cell's_moment_μB": 0, "highest_filled_level": {"over_the_film's_valence_edge_eV": 1.56, "share_on_the_guest": 0.45}, "lowest_empty_level": {"over_the_film's_valence_edge_eV": 4.92, "share_on_the_guest": 0.52}, "film's_strain_energy_eV": 4.71, "atoms_within_3.6_Å_of_the_guest_xyz": "H -0.17 1.64 0.66; C -1.90 0.24 -1.25; O -0.95 -0.35 2.41; H -1.89 -0.63 -1.92; O 0.08 2.09 -2.13; O 2.77 1.11 1.15; Si -1.55 1.78 -2.19; H 2.23 -2.60 -0.60; O -3.19 0.54 1.28; O 1.51 -0.13 3.14; Si -3.47 0.25 -0.31"}, "highest_top": {"distance_from_the_lowest_site_Å": 10.8, "film's_bonds_changed_since_then": {"broken": {"C–H": 1}, "made": {"C–H": 1}}, "neighbours_Å": "H 1.80, C 2.25, O 2.41", "guest's_Bader_charge_e": 1.02, "cell's_moment_μB": 0, "highest_filled_level": {"over_the_film's_valence_edge_eV": 2.31, "share_on_the_guest": 0.44}, "lowest_empty_level": {"over_the_film's_valence_edge_eV": 5.51, "share_on_the_guest": 0.35}, "film's_strain_energy_eV": 6.55, "atoms_within_3.6_Å_of_the_guest_xyz": "H 0.20 -1.79 0.03; C 2.08 0.42 -0.75; O 0.16 -0.05 2.40; H 1.71 1.42 -1.05; O 0.25 0.48 -2.66; O -2.30 0.14 1.50; Si 1.75 -0.19 -2.40; H -1.83 -2.54 0.14; Si -1.44 0.15 2.86; O 2.42 1.82 1.60; H -2.15 -1.59 -2.21; O 1.47 -1.76 -2.65; Si 3.29 1.20 0.33; O -2.23 1.52 -2.27; Si -3.41 -0.72 0.67"}, "hops": [{"top_eV": 2.29, "neighbours_at_the_top_Å": "H 1.85, O 2.48", "next_site_eV": 0.79, "neighbours_there_Å": "O 2.52", "guest_moves_Å": 3.8, "film's_largest_move_Å": 2.4, "lesser_sites_passed": 3}, {"top_eV": 1.87, "neighbours_at_the_top_Å": "H 2.13, O 2.61", "next_site_eV": 0.96, "neighbours_there_Å": "O 2.63", "guest_moves_Å": 5.8, "film's_largest_move_Å": 0.3, "lesser_sites_passed": 1}, {"top_eV": 2.35, "neighbours_at_the_top_Å": "H 1.87", "next_site_eV": 0.47, "neighbours_there_Å": "H 1.77, C 2.30, O 2.50", "guest_moves_Å": 1.8, "film's_largest_move_Å": 2.3, "lesser_sites_passed": 1}, {"top_eV": 1.54, "neighbours_at_the_top_Å": "H 1.81, C 2.19, O 2.42", "next_site_eV": 0.97, "neighbours_there_Å": "H 1.79, C 2.24, O 2.65", "guest_moves_Å": 3.7, "film's_largest_move_Å": 2.3, "lesser_sites_passed": 1}, {"top_eV": 2.63, "neighbours_at_the_top_Å": "H 1.80, C 2.25, O 2.41", "next_site_eV": 2.24, "neighbours_there_Å": "H 1.79, C 2.29, O 2.53, O 2.56", "guest_moves_Å": 3.0, "film's_largest_move_Å": 3.7}], "film's_bonds_changed_at_the_end": {"broken": {"C–H": 1}, "made": {"C–H": 1}}, "lasting_change_in_the_film_eV": 0.0}}, "cell 2": {"search": "13 paths that a learned potential proposed, 293 pulls (6 of them drawing together atoms of the film that had lost a bond) and 19 bands met 90 sites and 37 converged saddles, in 12,502 force calls, of which the last 3,647 gained little or nothing.", "barrier_eV": {"r²SCAN": 2.3, "r²SCAN+rVV10": 2.27, "PBEsol": 2.11, "HSE06": 2.33, "DD-PBE0": 2.47}, "r²SCAN": {"lowest_site": {"film's_bonds_changed": {"broken": {"C–H": 1}}, "neighbours_Å": "H 1.79, C 2.27, O 2.44", "guest's_Bader_charge_e": 0.97, "cell's_moment_μB": 0, "highest_filled_level": {"over_the_film's_valence_edge_eV": 1.46, "share_on_the_guest": 0.43}, "lowest_empty_level": {"over_the_film's_valence_edge_eV": 4.76, "share_on_the_guest": 0.45}, "film's_strain_energy_eV": 4.55, "atoms_within_3.6_Å_of_the_guest_xyz": "H 0.21 0.59 1.68; C 0.23 -2.15 0.70; O 2.37 -0.55 0.17; H -0.09 -2.78 -0.13; H -2.58 -1.07 0.98; Si 2.06 -2.09 0.86; H 1.13 0.68 -2.85; Si -0.85 -2.36 2.17; H -2.17 -0.33 2.53; C -2.40 -1.28 2.04; O 2.91 2.00 0.04"}, "highest_top": {"distance_from_the_lowest_site_Å": 0.5, "film's_bonds_changed_since_then": "none", "neighbours_Å": "H 1.85, O 2.60", "guest's_Bader_charge_e": 0.41, "cell's_moment_μB": 0.0, "guest's_Hirshfeld_moment_μB": 0.05, "highest_filled_level": {"over_the_film's_valence_edge_eV": 3.31, "share_on_the_guest": 0.39}, "lowest_empty_level": {"over_the_film's_valence_edge_eV": 4.49, "share_on_the_guest": 0.48}, "film's_strain_energy_eV": 1.62, "atoms_within_3.6_Å_of_the_guest_xyz": "H 0.05 -1.13 1.46; O 2.37 -1.03 0.32; C 0.17 -2.51 0.97; H -0.28 -2.86 0.04; H 1.15 0.17 -2.70; O 1.18 2.54 -1.58; H -2.58 -1.60 1.22; O 2.93 1.50 0.20; H 0.57 2.38 2.34; Si 2.01 -2.53 1.01; Si 3.59 0.02 0.06"}, "hops": [{"top_eV": 2.3, "neighbours_at_the_top_Å": "H 1.85, O 2.60", "next_site_eV": 1.54, "neighbours_there_Å": "O 2.35", "guest_moves_Å": 2.3, "film's_largest_move_Å": 2.4}, {"top_eV": 1.74, "neighbours_at_the_top_Å": "H 2.14", "next_site_eV": 1.49, "neighbours_there_Å": "O 2.47, O 2.52", "guest_moves_Å": 5.0, "film's_largest_move_Å": 0.5, "lesser_sites_passed": 1}, {"top_eV": 1.69, "neighbours_at_the_top_Å": "none (the nearest is H at 2.55)", "next_site_eV": 1.57, "neighbours_there_Å": "O 2.52", "guest_moves_Å": 9.0, "film's_largest_move_Å": 0.5, "lesser_sites_passed": 6}], "film's_bonds_changed_at_the_end": {"made": {"C–H": 1}}, "lasting_change_in_the_film_eV": 0.0}}, "cell 3": {"search": "4 paths that a learned potential proposed, 179 pulls (7 of them drawing together atoms of the film that had lost a bond) and 16 bands met 100 sites and 25 converged saddles, in 8,692 force calls, of which the last 4,097 gained little or nothing.", "barrier_eV": {"r²SCAN": 2.16, "r²SCAN+rVV10": 2.08, "PBEsol": 1.93, "HSE06": 2.23, "DD-PBE0": 2.29}, "r²SCAN": {"lowest_site": {"film's_bonds_changed": {"broken": {"C–H": 1}}, "neighbours_Å": "H 1.78, C 2.26, O 2.51", "guest's_Bader_charge_e": 0.94, "cell's_moment_μB": 0, "highest_filled_level": {"over_the_film's_valence_edge_eV": 1.42, "share_on_the_guest": 0.46}, "lowest_empty_level": {"over_the_film's_valence_edge_eV": 4.68, "share_on_the_guest": 0.44}, "film's_strain_energy_eV": 4.78, "atoms_within_3.6_Å_of_the_guest_xyz": "H -0.03 -0.41 1.74; C 1.20 1.89 0.33; O 2.45 -0.54 0.18; H 1.17 2.48 -0.59; H -1.34 2.43 -0.53; H 1.73 -1.33 -1.91; H -2.50 1.68 0.58; Si 2.82 1.08 0.57; C -2.30 2.58 -0.02; H 0.36 -2.06 -2.76; Si 0.83 2.92 1.79"}, "highest_top": {"distance_from_the_lowest_site_Å": 11.2, "film's_bonds_changed_since_then": {"made": {"C–H": 1}}, "neighbours_Å": "H 2.09", "guest's_Bader_charge_e": 0.28, "cell's_moment_μB": 0.0, "guest's_Hirshfeld_moment_μB": 0.03, "highest_filled_level": {"over_the_film's_valence_edge_eV": 3.45, "share_on_the_guest": 0.5}, "lowest_empty_level": {"over_the_film's_valence_edge_eV": 4.63, "share_on_the_guest": 0.47}, "film's_strain_energy_eV": 0.78, "atoms_within_3.6_Å_of_the_guest_xyz": "H 1.18 0.85 1.50; H 0.31 -0.98 -2.17; C 0.90 0.40 2.51; O 1.48 -2.28 0.45; C 0.07 -2.06 -2.10; Si -0.67 -0.56 2.88; H -2.20 1.12 1.91; O -2.59 -1.04 -1.88; Si 1.19 -3.02 -1.00; H 0.67 1.31 3.08; O -0.50 2.32 -2.55; O -0.99 -2.17 2.59; H -1.90 -2.92 0.53; Si -1.76 -2.44 -1.89; C -2.25 0.41 2.74"}, "hops": [{"top_eV": 0.74, "neighbours_at_the_top_Å": "H 1.78, C 2.29", "next_site_eV": 0.0, "neighbours_there_Å": "H 1.77, C 2.26, O 2.58", "guest_moves_Å": 0.3, "film's_largest_move_Å": 3.3, "lesser_sites_passed": 1}, {"top_eV": 2.05, "neighbours_at_the_top_Å": "H 1.87, O 2.60", "next_site_eV": 0.7, "neighbours_there_Å": "O 2.53", "guest_moves_Å": 3.1, "film's_largest_move_Å": 2.0, "lesser_sites_passed": 1}, {"top_eV": 1.68, "neighbours_at_the_top_Å": "none (the nearest is H at 2.31)", "next_site_eV": 1.31, "neighbours_there_Å": "O 2.56", "guest_moves_Å": 5.5, "film's_largest_move_Å": 0.3, "lesser_sites_passed": 3}, {"top_eV": 2.16, "top_is": "a site with next to no barrier beside it", "neighbours_at_the_top_Å": "H 2.09", "next_site_eV": 1.08, "neighbours_there_Å": "C 2.21, O 2.59, Si 2.60", "guest_moves_Å": 3.6, "film's_largest_move_Å": 2.3, "lesser_sites_passed": 3}], "film's_bonds_changed_at_the_end": {"broken": {"Si–C": 1}, "made": {"C–H": 1}}, "lasting_change_in_the_film_eV": 0.0}}}, "run_times": ["further relaxations at one charge, in r²SCAN at the searches' cutoff, in our DFT code, 3 runs (129 atoms): 1,271 to 3,386 s each on 8 vCPUs (Intel Xeon).", "a stretch of the search for hops, in r²SCAN at the searches' cutoff, in our DFT code, 9 runs (129 atoms): 2,801 to 7,741 s each on 16 vCPUs (AMD EPYC, Intel Xeon).", "searches for saddles and their ends with a learned potential, and not DFT, 6 runs (129 atoms): 178 to 524 s each on one shared H100.", "saddles from proposed paths, in r²SCAN at the searches' cutoff, in our DFT code, 3 runs (129 atoms): 3,467 to 5,279 s each on 8 vCPUs (AMD EPYC, Intel Xeon).", "bands that could complete a lower chain, in r²SCAN at the searches' cutoff, in our DFT code, 2 runs (129 atoms): 35 to 43 s each on one H100.", "single points in r²SCAN, with the search for lower states, in our DFT code, 8 runs (128 to 129 atoms): 159 to 3,357 s each on 8 vCPUs (AMD EPYC, Intel Xeon).", "single points in r²SCAN, then r²SCAN+rVV10, then PBEsol, with the search for lower states, in our DFT code, 7 runs (129 atoms): 157 to 772 s each on 8 vCPUs (AMD EPYC, Intel Xeon).", "single points in HSE06, then DD-PBE0, with the search for lower states, in our DFT code, 7 runs (129 atoms): 30 to 50 s each on one H100.", "relaxations of the film with the guest taken out, in r²SCAN at the searches' cutoff, in our DFT code, 3 runs (128 atoms): 234 to 555 s each on 4 vCPUs (AMD EPYC, Intel Xeon)."]}